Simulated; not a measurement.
{"formula": "Sr3La2Co4FeO15", "space_group": "P1", "property": "Bader charges", "method": {"name": "r²SCAN+U (U = 2.3 eV on Co and 2.5 eV on Fe), with Bader's analysis of the density", "program": "our DFT code", "known_error": "In our tests on over 100 crystals, our DFT code's and VASP's mean charges of an element differed by 0.01 e in the median, and by about 0.3 e at most, in perchlorates, where our DFT code's match a calculation with all the electrons."}, "notes": ["Sites are numbered by element in the order of the structure's list, and are given only where an element's atoms differ by 0.05 e or more.", "A Bader charge is not an oxidation state: in a salt it's usually smaller, and in an alloy it also counts how the atoms share the space.", "Our own script averages the atoms' charges, and gives any maximum of the density on a bond between two like atoms of a non-metal or metalloid to those atoms.", "Electrons between the atoms, as in an electride, count as an atom's unless the density has a maximum there.", "The remaining notes are on the crystal's structure and ground state.", "r²SCAN+U can choose the wrong magnetic order, or give one to a crystal that really has none.", "With a U, an order of the d orbitals can distort a crystal far more than it really does."], "caution": "The crystal's structure or ground state is in some doubt; see the notes after the results.", "values": {"mean_charges_e": {"Sr": 1.63, "La": 2.18, "Co": 1.7, "Fe": 1.94, "O": -1.2}, "charges_of_unlike_sites_e": {"Co1": 1.75, "Co2": 1.64, "Co3": 1.64, "Co4": 1.75, "O1": -1.18, "O2": -1.21, "O3": -1.16, "O4": -1.22, "O5": -1.23, "O6": -1.22, "O7": -1.14, "O8": -1.2, "O9": -1.17, "O10": -1.2, "O11": -1.2, "O12": -1.21, "O13": -1.22, "O14": -1.21, "O15": -1.2}, "mean_basin_volumes_Å3": {"Sr": 15.0, "La": 17.1, "Co": 6.9, "Fe": 6.8, "O": 11.4}}, "structure": {"cell": {"a": 5.432, "b": 5.44, "c": 11.483, "alpha": 103.05, "beta": 90.09, "gamma": 119.87}, "sites": [["Sr", "1a", 0, 0, 0], ["Sr", "1a", 0.1911, 0.3826, 0.595], ["Sr", "1a", 0.3908, 0.7922, 0.1946], ["La", "1a", 0.602, 0.1936, 0.7994], ["La", "1a", 0.7859, 0.5817, 0.3937], ["Co", "1a", 0.3022, 0.5932, 0.8991], ["Co", "1a", 0.4903, 0.9872, 0.4974], ["Co", "1a", 0.6925, 0.395, 0.0964], ["Co", "1a", 0.8987, 0.7889, 0.6949], ["Fe", "1a", 0.0919, 0.1876, 0.2953], ["O", "1a", 0.1255, 0.6742, 0.7901], ["O", "1a", 0.1298, 0.1881, 0.7974], ["O", "1a", 0.1617, 0.8666, 0.5884], ["O", "1a", 0.2876, 0.0669, 0.3923], ["O", "1a", 0.3174, 0.5912, 0.4002], ["O", "1a", 0.401, 0.2914, 0.1981], ["O", "1a", 0.4873, 0.5059, 0.9986], ["O", "1a", 0.4957, 0.0103, 0.9908], ["O", "1a", 0.6398, 0.7001, 0.8012], ["O", "1a", 0.6638, 0.3806, 0.5918], ["O", "1a", 0.6801, 0.9107, 0.608], ["O", "1a", 0.7987, 0.099, 0.4021], ["O", "1a", 0.8819, 0.7846, 0.1991], ["O", "1a", 0.8958, 0.3056, 0.2012], ["O", "1a", 0.9711, 0.4905, 0.9898]], "relaxed_in": "r²SCAN+U (U = 2.3 eV on Co and 2.5 eV on Fe)", "starting_structure": "a calculated one from the Materials Project"}, "ground_state": {"method": "r²SCAN+U", "program": "our DFT code", "energy_above_hull_meV_per_atom": 25, "magnetic_order": "ferromagnetic", "kind_of_order_is_decided_in_this_method": false}, "notes_on_the_results": {"notes": ["The remaining notes are on the crystal's structure and ground state.", "The crystal's relaxation began in space group R3m with 25 atoms in the primitive cell, and didn't keep that symmetry.", "The crystal comes out as a metal with its U, which suits insulators: a U favours moments, and an order of charges or orbitals that would open a gap can be missed."]}, "run_times": {"this_property": ["Our DFT code, r²SCAN+U single point with Bader charges (25 atoms, 360 k-points, spin-polarised): 8.8 min on 16 vCPUs (AMD EPYC)."]}}